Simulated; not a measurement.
{"series": "Wet etching of Ge(GeH₃)₃–OH, with 3 further water molecules", "what_changes": "the etchant", "about": "These values are gathered from the members' own records, and the series may have further members that aren't given here. A pair of members is compared in the methods that have both. The methods disagree on it if two put it in opposite orders, each by more than any stated margin, and it's otherwise too close to tell if one is within that margin. Signs are counted likewise. A percentage is null where the mean size is within the margin. Agreement between methods doesn't show that they're right.", "quantities": [{"quantity": "the free-energy barrier at 25 °C, in kJ/mol, as the largest rise from the separate reactants, their complex or an intermediate", "methods_and_checks": ["Each cluster is a free molecule, whose name gives the bond that breaks after a dash, or as atoms 1 and 2 of its SMILES, and one step's rate isn't a film's etch rate. The functionals' values are def2-TZVPD single points by PySCF 2.15.1, in SMD water unless another continuum is named, on B3LYP-D4's structures, which a learned potential proposed, and with B3LYP-D4's vibrations. Any CCSD(T) is Psi4 1.11's DLPNO, with MP2's correction to the basis limit and ωB97M-V's solvation. The separate reactants are the cluster alone, and the etchant with its waters, each at 1 mol/L but for water, which is pure. Every method's barrier is along the path whose top is the lowest found by ωB97M-V, though it may start from a minimum beside that path, and every method's highest free energy is on that same path, which needn't be the lowest by the other methods. These calculations missed their check against measurements. ωB97M-V's barriers are 13 kJ/mol (17%) off on average for molecules in water, and order 49 of 53 clearly different pairs rightly, but its differences are about as far off as the measured ones are large. Against films' etch rates it's 27 kJ/mol (30%) off for Si, Ge and their compounds, and 44 (54%) too low for metals' oxides. It orders only 24 of 35 clear pairs of films rightly, and wrongly makes nitride faster than silica in dilute HF, and Ge slower than Si in H₂O₂.", {"for": ["OH⁻", "H₃O⁺ (hydrolysis)"], "about": "Water's own path also runs in such a bath, so a barrier above water's doesn't mean that this etchant slows the step."}, {"for": ["HF with H₃O⁺", "HCl"], "about": "The etchant's parts start together, and the cost of bringing them together from a dilute bath is left out."}], "members": [{"member": "water", "note": "Associative.", "ωB97M-V": 106.8, "PBE0-D3(BJ)": 107.8, "r²SCAN-D4": 99.6, "LC-ωPBE-D3(BJ)": 108.3, "ωB97M-V in C-PCM": 113.4}, {"member": "OH⁻", "note": "Associative. Its record lists a doubt.", "ωB97M-V": 36.6, "PBE0-D3(BJ)": 40.2, "LC-ωPBE-D3(BJ)": 40.4}, {"member": "H₃O⁺ (hydrolysis)", "note": "Associative. Its record lists a doubt.", "ωB97M-V": 32.0, "PBE0-D3(BJ)": 31.9, "r²SCAN-D4": 30.9, "LC-ωPBE-D3(BJ)": 31.5, "ωB97M-V in C-PCM": 40.0}, {"member": "HF", "note": "Direct.", "ωB97M-V": 74.5, "PBE0-D3(BJ)": 77.1, "r²SCAN-D4": 65.4, "LC-ωPBE-D3(BJ)": 74.4, "ωB97M-V in C-PCM": 83.6}, {"member": "F⁻", "note": "Associative. Its record lists a doubt.", "ωB97M-V": 77.3, "PBE0-D3(BJ)": 80.2, "r²SCAN-D4": 73.0, "LC-ωPBE-D3(BJ)": 83.1, "ωB97M-V in C-PCM": 75.0}, {"member": "HF₂⁻", "note": "Associative.", "ωB97M-V": 50.8, "PBE0-D3(BJ)": 56.2, "r²SCAN-D4": 48.9, "LC-ωPBE-D3(BJ)": 53.9, "ωB97M-V in C-PCM": 49.8}, {"member": "HF with H₃O⁺", "note": "Associative. Its zero leaves out the coming together of HF and H₃O⁺ from a dilute bath, whose free energy is +21 kJ/mol by ωB97M-V at 1 mol/L, from three waters round each.", "ωB97M-V": 10.1, "PBE0-D3(BJ)": 20.3, "r²SCAN-D4": 19.7, "LC-ωPBE-D3(BJ)": 15.5, "ωB97M-V in C-PCM": 20.8}, {"member": "H₃PO₄", "note": "Associative. Its record lists a doubt.", "ωB97M-V": 47.1, "PBE0-D3(BJ)": 50.2, "r²SCAN-D4": 52.0, "LC-ωPBE-D3(BJ)": 45.5, "ωB97M-V in C-PCM": 65.4}, {"member": "HCl", "note": "Direct. Its zero leaves out the coming together of Cl⁻ and H₃O⁺ from a dilute bath, whose free energy is +22 kJ/mol by ωB97M-V at 1 mol/L, from three waters round each. Its record lists a doubt.", "ωB97M-V": 24.0, "PBE0-D3(BJ)": 28.6, "r²SCAN-D4": 28.0, "LC-ωPBE-D3(BJ)": 24.2, "ωB97M-V in C-PCM": 29.5}, {"member": "H₂O₂, keeping its O–O bond", "note": "Associative.", "ωB97M-V": 104.5, "PBE0-D3(BJ)": 101.4, "r²SCAN-D4": 85.4, "LC-ωPBE-D3(BJ)": 105.9, "ωB97M-V in C-PCM": 113.5}]}, {"quantity": "the path's highest free energy above the separate reactants at 25 °C, in kJ/mol", "methods_and_checks": ["Each cluster is a free molecule, whose name gives the bond that breaks after a dash, or as atoms 1 and 2 of its SMILES, and one step's rate isn't a film's etch rate. The functionals' values are def2-TZVPD single points by PySCF 2.15.1, in SMD water unless another continuum is named, on B3LYP-D4's structures, which a learned potential proposed, and with B3LYP-D4's vibrations. Any CCSD(T) is Psi4 1.11's DLPNO, with MP2's correction to the basis limit and ωB97M-V's solvation. The separate reactants are the cluster alone, and the etchant with its waters, each at 1 mol/L but for water, which is pure. Every method's barrier is along the path whose top is the lowest found by ωB97M-V, though it may start from a minimum beside that path, and every method's highest free energy is on that same path, which needn't be the lowest by the other methods. These calculations missed their check against measurements. ωB97M-V's barriers are 13 kJ/mol (17%) off on average for molecules in water, and order 49 of 53 clearly different pairs rightly, but its differences are about as far off as the measured ones are large. Against films' etch rates it's 27 kJ/mol (30%) off for Si, Ge and their compounds, and 44 (54%) too low for metals' oxides. It orders only 24 of 35 clear pairs of films rightly, and wrongly makes nitride faster than silica in dilute HF, and Ge slower than Si in H₂O₂.", {"for": ["OH⁻", "H₃O⁺ (hydrolysis)"], "about": "Water's own path also runs in such a bath, so a barrier above water's doesn't mean that this etchant slows the step."}, {"for": ["HF with H₃O⁺", "HCl"], "about": "The etchant's parts start together, and the cost of bringing them together from a dilute bath is left out."}], "members": [{"member": "water", "ωB97M-V": 106.8, "PBE0-D3(BJ)": 107.8, "r²SCAN-D4": 99.6, "LC-ωPBE-D3(BJ)": 108.3, "ωB97M-V in C-PCM": 113.4}, {"member": "OH⁻", "ωB97M-V": 36.6, "PBE0-D3(BJ)": 40.2, "LC-ωPBE-D3(BJ)": 40.4}, {"member": "H₃O⁺ (hydrolysis)", "ωB97M-V": 32.0, "PBE0-D3(BJ)": 31.9, "r²SCAN-D4": 30.9, "LC-ωPBE-D3(BJ)": 31.5, "ωB97M-V in C-PCM": 40.0}, {"member": "HF", "ωB97M-V": 74.5, "PBE0-D3(BJ)": 77.1, "r²SCAN-D4": 65.4, "LC-ωPBE-D3(BJ)": 74.4, "ωB97M-V in C-PCM": 83.6}, {"member": "F⁻", "ωB97M-V": 77.3, "PBE0-D3(BJ)": 80.2, "r²SCAN-D4": 73.0, "LC-ωPBE-D3(BJ)": 83.1, "ωB97M-V in C-PCM": 75.0}, {"member": "HF₂⁻", "ωB97M-V": 50.8, "PBE0-D3(BJ)": 56.2, "r²SCAN-D4": 48.9, "LC-ωPBE-D3(BJ)": 53.9, "ωB97M-V in C-PCM": 49.8}, {"member": "HF with H₃O⁺", "ωB97M-V": 10.1, "PBE0-D3(BJ)": 20.3, "r²SCAN-D4": 19.7, "LC-ωPBE-D3(BJ)": 15.5, "ωB97M-V in C-PCM": 20.8}, {"member": "H₃PO₄", "ωB97M-V": 47.1, "PBE0-D3(BJ)": 50.2, "r²SCAN-D4": 52.0, "LC-ωPBE-D3(BJ)": 45.5, "ωB97M-V in C-PCM": 65.4}, {"member": "HCl", "ωB97M-V": 24.0, "PBE0-D3(BJ)": 28.6, "r²SCAN-D4": 28.0, "LC-ωPBE-D3(BJ)": 24.2, "ωB97M-V in C-PCM": 29.5}, {"member": "H₂O₂, keeping its O–O bond", "ωB97M-V": 104.5, "PBE0-D3(BJ)": 101.4, "r²SCAN-D4": 85.4, "LC-ωPBE-D3(BJ)": 105.9, "ωB97M-V in C-PCM": 113.5}]}, {"quantity": "the free energy of the whole reaction with the neutral reagent, between separate molecules with no explicit water at 25 °C, in kJ/mol", "methods_and_checks": ["Each cluster is a free molecule, whose name gives the bond that breaks after a dash, or as atoms 1 and 2 of its SMILES, and one step's rate isn't a film's etch rate. The functionals' values are def2-TZVPD single points by PySCF 2.15.1, in SMD water unless another continuum is named, on B3LYP-D4's structures, which a learned potential proposed, and with B3LYP-D4's vibrations. Any CCSD(T) is Psi4 1.11's DLPNO, with MP2's correction to the basis limit and ωB97M-V's solvation. The separate reactants are the cluster alone, and the etchant with its waters, each at 1 mol/L but for water, which is pure.", "Against eight measured equilibria, ωB97M-V's net reactions are 28 kJ/mol (109%) too favourable for the four in which HF replaces a borate's OH, and 6 (47%) off on average for the rest.", {"for": ["HF"], "about": "Against the NBS tables (Wagman et al., J. Phys. Chem. Ref. Data 11, Suppl. 2, 1982), ωB97M-V in SMD hydrates a lone HF 14 kJ/mol (43%) too weakly, and a water 4 kJ/mol (16%) too strongly, which by itself makes the side with HF too high."}], "members": [{"member": "HF", "ωB97M-V": -33.4, "PBE0-D3(BJ)": -30.2, "r²SCAN-D4": -33.3, "LC-ωPBE-D3(BJ)": -31.9, "CCSD(T)": -28.2, "ωB97M-V in C-PCM": -28.9}, {"member": "H₃PO₄", "ωB97M-V": -17.3, "PBE0-D3(BJ)": -16.4, "r²SCAN-D4": -11.1, "LC-ωPBE-D3(BJ)": -20.5, "ωB97M-V in C-PCM": -5.3}, {"member": "HCl", "ωB97M-V": -61.2, "PBE0-D3(BJ)": -65.1, "r²SCAN-D4": -58.6, "LC-ωPBE-D3(BJ)": -59.4, "CCSD(T)": -62.7, "ωB97M-V in C-PCM": -55.2}, {"member": "H₂O₂, keeping its O–O bond", "ωB97M-V": 1.9, "PBE0-D3(BJ)": 3.5, "r²SCAN-D4": -0.6, "LC-ωPBE-D3(BJ)": 4.5, "CCSD(T)": -0.5, "ωB97M-V in C-PCM": 3.7}], "agreement": {"margin": 4.0, "all methods": {"on_each_member's_sign": {"agree": 3, "disagree": 0, "too_close_to_tell": 1}, "on_each_pair's_order": {"agree": 6, "disagree": 0}}, "PBE0-D3(BJ) against ωB97M-V": {"on_each_member's_sign": {"agree": 3, "disagree": 0, "too_close_to_tell": 1}, "on_each_pair's_order": {"agree": 6, "disagree": 0}, "mean_difference": 0.45, "mean_absolute_difference_as_percent_of_the_mean_size": 8.4, "mean_absolute_difference_in_changes_between_members_as_percent_of_their_mean_size": 10.7}, "r²SCAN-D4 against ωB97M-V": {"on_each_member's_sign": {"agree": 3, "disagree": 0, "too_close_to_tell": 1}, "on_each_pair's_order": {"agree": 6, "disagree": 0}, "mean_difference": 1.6, "mean_absolute_difference_as_percent_of_the_mean_size": 10.0, "mean_absolute_difference_in_changes_between_members_as_percent_of_their_mean_size": 13.9}, "LC-ωPBE-D3(BJ) against ωB97M-V": {"on_each_member's_sign": {"agree": 3, "disagree": 0, "too_close_to_tell": 1}, "on_each_pair's_order": {"agree": 6, "disagree": 0}, "mean_difference": 0.675, "mean_absolute_difference_as_percent_of_the_mean_size": 8.0, "mean_absolute_difference_in_changes_between_members_as_percent_of_their_mean_size": 8.6}, "ωB97M-V in C-PCM against ωB97M-V": {"on_each_member's_sign": {"agree": 3, "disagree": 0, "too_close_to_tell": 1}, "on_each_pair's_order": {"agree": 6, "disagree": 0}, "mean_difference": 6.08, "mean_absolute_difference_as_percent_of_the_mean_size": 21.4, "mean_absolute_difference_in_changes_between_members_as_percent_of_their_mean_size": 15.6}, "CCSD(T) against ωB97M-V": {"on_each_member's_sign": {"agree": 2, "disagree": 0, "too_close_to_tell": 1}, "on_each_pair's_order": {"agree": 3, "disagree": 0}, "mean_difference": 0.433, "mean_absolute_difference_as_percent_of_the_mean_size": 9.4, "mean_absolute_difference_in_changes_between_members_as_percent_of_their_mean_size": 12.0}}}]}